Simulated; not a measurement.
{"formula": "MgNi6In5", "space_group": "Immm", "property": "optical response and colour of a metal", "method": {"name": "r²SCAN", "program": "dft", "known_error": "In our tests on 21 metals, its reflectance near 633 nm missed the measured one by 4 percentage points in the median, but by 19 to 28 in copper, TiN and AuAl₂, and in an earlier test by 38 in VN."}, "notes": ["The spectrum is that of independent particles, without local fields or spin–orbit coupling. The free electrons' damping isn't calculated, but taken as 0.1 eV. The transitions between bands are smeared by 0.1 eV, and their lifetimes, which would smooth peaks and dips, are left out.", "A reflectance is a flat surface's at normal incidence, and the colour is that of its mirror reflection in daylight. They and ε are means over polarisations. The film is free-standing and has that mean ε, and the sunlight is AM1.5G. The sphere is far smaller than the wavelength, and a value for a range is a mean over photon energy. The dip is the lowest clear local minimum from 390 to 750 nm, and its place is only rough.", "The lowest plasmon is taken as the first energy at which ε₁ rises through zero with an ε₂ under 2, or under 5 if that zero is sharp. The strongest peak of energy loss can lie far higher. Over 8 eV ε₁ often grazes zero, so the plasmon can be many eV wide, and another zero could have counted. Its energy hasn't been tested against measurement."], "structure": {"cell": {"a": 4.38, "b": 6.206, "c": 13.148}, "sites": [["Mg", "2a", 0, 0, 0], ["Ni", "4h", 0, 0.2408, 0.5], ["Ni", "8l", 0, 0.254, 0.1693], ["In", "2d", 0.5, 0, 0.5], ["In", "4i", 0, 0, 0.3315], ["In", "4j", 0.5, 0, 0.1592]], "relaxed_in": "r²SCAN", "starting_structure": "a calculated one from the Alexandria database"}, "values": {"unscreened_plasma_energy_of_free_electrons_eV": 6.05, "least_unscreened_plasma_energy_over_polarisations_eV": 5.71, "polarisation_of_plasmon_and_onset": "none, as they are those of the mean ε", "lowest_plasmon_eV": 12.56, "interband_onset_eV": null, "reflectance_percent": {"450 nm": 34, "550 nm": 42, "633 nm": 39, "650 nm": 40}, "permittivity_at_633_nm": {"ε1": 0.89, "ε2": 9.1}, "dip_in_reflectance": {"wavelength_nm": 430, "reflectance_percent": 32}, "interband_ε2": {"0.5 eV": 22, "0.75 eV": 5.5, "1 eV": 5.5, "1.25 eV": 7.1, "1.5 eV": 8.3, "2 eV": 8.8, "3 eV": 8.2, "5 eV": 13}, "colour_CIELAB": {"L*": 70, "a*": -6, "b*": 7, "C*": 9}, "sunlight_absorbed_by_an_opaque_piece_percent": 42, "daylight_through_a_10_nm_film_percent": 39, "width_of_hyperbolic_range_eV": 0.0, "absorption_of_a_small_sphere_in_water_um2_per_um3": {"400 to 700 nm": 19, "700 to 1350 nm": 10}, "mean_interband_ε2_from_800_to_2500_nm": 7.7}, "ground_state": {"method": "r²SCAN", "program": "dft", "energy_above_hull_meV_per_atom": 70, "magnetic_order": "none"}, "notes_on_the_results": {"notes": ["The DFT code found the electrons' ground state again for the spectrum, with its own PAW datasets, at the structure that an earlier build had relaxed. The spectrum's ε₁ includes, at each photon energy, the part from the empty bands above those that are summed, and from the atoms' cores where their datasets allow that.", "The free electrons' plasma energy is 6.05 eV (6.3 along a, 6.2 along b and 5.7 along c). The mean ε₁ first rises through zero at 1.90 eV, but with an ε₂ of 9.0 that is too damped to count as a plasmon. The lowest zero that is sharp, or has little loss, is the plasmon at 12.56 eV.", "Up to 8 eV, the mean ε₂ of the transitions between bands has local peaks of 11 at 2.3 eV, 18 at 3.5 eV and 14 at 4.8 eV. It is already over 1 at 0.3 eV, the lowest energy that is looked at, so no onset is given. A clear window, in which it stays under 1 just above the plasmon, is looked for only where the plasmon lies under 5 eV.", "Between 0.5 and 5 eV, a small sphere of it in water absorbs with its most prominent peak at 4.04 eV, where its cross-section for each volume is 42 μm² per μm³ and ε is −0.62 + 9.0i for the polarisation that absorbs most. The sphere's plasmon needs ε₁ near −3.5 and a small ε₂.", "From 4.68 eV to 4.79 eV, ε₁ is negative for one polarisation and positive for another, and that is the widest of several such stretches. But to count as hyperbolic it has to be larger in size than ε₂ in both, and no such range is 0.05 eV wide. Within that stretch it comes nearest at 4.75 eV, where ε is 0.64 + 14i along a, 0.53 + 14i along b and −0.50 + 13i along c.", "The remaining notes are on the crystal's structure and ground state.", "The crystal's relaxation began in space group C2/m with 12 atoms in the primitive cell, and ended within 0.03 Å of the higher symmetry of space group Immm."]}, "run_times": {"this_property": ["r²SCAN single point with independent-particle optics (12 atoms, 320 k-points, 87 empty bands, k·p interpolation between 160 of the k-points): 2.9 min on 16 vCPUs (Intel Xeon)."]}}